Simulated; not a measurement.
{"formula": "InGa3As4", "space_group": "P-43m", "property": "surface energy and band edges", "of": {"face": "(1 1 0)", "terminations": ["Ga2As2, with InGaAs2 at 2.04 Å beneath it as cut", "InGaAs2, with Ga2As2 at 2.03 Å beneath it as cut"]}, "method": {"name": "r²SCAN+rVV10 on a slab, with HSE06 for the band edges that are marked so", "program": "dft", "known_error": "In our tests on ten faces, ionisation energies were on average 0.4 eV off in HSE06 and 0.8 in r²SCAN, and up to 1.1 and 1.7 too low (MgO), and seven faces' affinities 0.3 and 0.4 eV off on average, and up to 0.9 and 1.2; the surface energy is untested."}, "notes": ["The cut breaks 6.4 Ga–As (2.46 Å) and 2.1 In–As (2.59 Å) bonds per nm², for the two new faces together.", "The slab's two sides differ, so its energy and stress are their means, and any pair of numbers is in the order of the terminations.", "The slab is bare and stoichiometric. A learned potential (PET-OMat) chose its cut and starting positions, from which r²SCAN+rVV10 relaxed it, with its middle held. A reconstruction may have been missed."], "caution": "The crystal's structure or ground state is in some doubt; see the notes after the results.", "values": {"mean_surface_energy_J_per_m2": 0.79, "ionisation_energy_eV": [5.18, 5.04], "electron_affinity_eV": [4.56, 4.42], "ionisation_energy_hse06_eV": [5.32, 5.18], "electron_affinity_hse06_eV": [4.32, 4.18], "mean_tensile_surface_stress_averaged_over_directions_N_per_m": 0.6, "outer_atoms_move_out_from_slab_middle_A": [{"As": 0.27, "Ga": -0.46}, {"In": -0.38, "As": 0.21, "Ga": -0.49}]}, "structure": {"cell": {"a": 5.757}, "sites": [["In", "1a", 0, 0, 0], ["Ga", "3c", 0, 0.5, 0.5], ["As", "4e", 0.2596, 0.2596, 0.2596]], "relaxed_in": "r²SCAN+rVV10", "starting_structure": "an ordered model of a disordered alloy, made by putting other elements into a structure from the Materials Project or the Crystallography Open Database and relaxing it with the learned potential PET-OMat", "slab": {"atoms": 40, "thickness_A": 20.4, "surface_cell": {"a": 5.76, "b": 8.14, "gamma": 90.0}}}, "ground_state": {"method": "r²SCAN+rVV10", "program": "dft", "energy_above_hull_meV_per_atom": 20, "magnetic_order": "none"}, "notes_on_the_results": {"notes": ["The remaining notes are on the crystal's structure and ground state.", "At its size, the gap in r²SCAN+rVV10 is typically 20 to 40% too narrow, by our tests, and can be under half the real one."]}, "run_times": {"this_property": ["The learned potential PET-OMat, first guess at the structure, which DFT may not use (8 atoms): 10 s on 4 vCPUs (Intel Xeon).", "The learned potential PET-OMat, screening and relaxations of candidate slabs, 3 runs (at most 128 atoms): from 60 s (1 face) to 3.6 min (9 faces) on 16 vCPUs (Intel Xeon), summing to 5.7 min.", "r²SCAN+rVV10 single point, 15 runs (cell with vacuum): from 14 s (24 atoms, 25 k-points) to 3.2 min (48 atoms, 50 k-points) on 16 vCPUs, summing to 16 min.", "r²SCAN+rVV10 single point, 6 runs: from 12 s (8 atoms, 150 k-points) to 1.9 min (8 atoms, 1,300 k-points) on 4 vCPUs (AMD EPYC), summing to 3.5 min.", "r²SCAN+rVV10 relaxation in a fixed cell, 8 runs (cell with vacuum): from 18 s (24 atoms, 16 k-points, 5 steps) to 82 s (48 atoms, 8 k-points, 7 steps) on 16 vCPUs (AMD EPYC), summing to 6.2 min.", "r²SCAN+rVV10 single point with band energies, 4 runs (cell with vacuum): from 31 s (32 atoms, 25 k-points, bands at 20 k-points) to 2.5 min (48 atoms, 15 k-points, bands at 22 k-points) on 16 vCPUs (AMD EPYC), summing to 6.5 min.", "r²SCAN+rVV10 single point with band energies (8 atoms, 5×5×5 k-mesh, bands at 1 k-point): 7 s on 4 vCPUs (AMD EPYC).", "HSE06 single point with band energies (8 atoms, 5×5×5 k-mesh, bands at 1 k-point): 34 s on 16 vCPUs (AMD EPYC).", "HSE06 single point, 4 runs (cell with vacuum): from 3.9 min (24 atoms, 9 k-points) to 25 min (32 atoms, 6 k-points) on 16 vCPUs (AMD EPYC), summing to 56 min.", "Together these used 24 vCPU-hours.", "These runs were for 4 cuts of its faces together."]}}